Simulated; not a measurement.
{"formula": "Fe4IrGa", "space_group": "P4/mmm", "property": "orbital make-up of the electronic states", "method": {"name": "r²SCAN, with Löwdin's projections of the states", "program": "our DFT code", "known_error": "In our tests on 61 crystals, our DFT code and VASP agreed within 0.05 eV on a centre and 1 point on a share nine times in ten, but another choice of orbitals often changes a share by 10 to 60% of itself, and typically moves a centre by 0.1 eV, or by 0.3 for an early metal's d and 0.7 for a metal's p."}, "notes": ["Our DFT code projects the states on free atoms' orbitals, made orthogonal by Löwdin's method, and our own script averages over energy, so counts and shares are approximate.", "A shell's centre is the mean energy of the middle 80% of its filled states, over all its element's atoms, and its marks are the means around their 10% and 90% points. Its count includes its share of the bonds, so a formally empty shell has one too.", "Energies are from the Fermi level, and states are counted down to −12 eV, or −17 for Ga 4s and Ga 4p. A shell may have gaps between its marks, so its centre is a mean and needn't be a level. Weight in a distant band can pull a mark far out, and the centre too.", "Densities of states are of both spins, and are converged to about 5%, except beside narrow peaks and in dips. Those at the Fermi level are averaged over about 0.1 eV, so beside a steep edge they take in its tail.", "The rest of the states lies in shells that aren't named, such as most elements' outer s, or in no orbital, as between the atoms. Most metals' empty p shells aren't projected on, so their neighbours' counts and shares take in part of that weight.", "These states are calculated without spin–orbit coupling, which would split Ir 5d.", "The remaining notes are on the crystal's structure and ground state.", "r²SCAN puts the magnetic metals Cr, Fe and Co too low in energy beside many of their compounds, so one that has been made can seem unstable, most of all where that element is among its competing phases.", "The magnetic orders were compared without spin–orbit coupling, which is strong on Ir, and can change which is lowest.", "r²SCAN can give a metal moments that are too large, or that the real one lacks, and can choose the wrong order."], "values": {"filled_shells": {"Fe 3d": {"electrons_per_atom": 6.7, "centre_eV": -2.87, "lower_mark_eV": -5.0, "upper_mark_eV": -1.0}, "Ir 5d": {"electrons_per_atom": 8.1, "centre_eV": -3.37, "lower_mark_eV": -5.7, "upper_mark_eV": -1.0}, "Ga 4s": {"electrons_per_atom": 1.2, "centre_eV": -7.69, "lower_mark_eV": -10.4, "upper_mark_eV": -3.3}, "Ga 4p": {"electrons_per_atom": 2.7, "centre_eV": -4.2, "lower_mark_eV": -8.1, "upper_mark_eV": -1.3}}, "states_at_the_fermi_level_per_eV_per_atom": 0.46, "mean_states_per_eV_per_atom_in_ranges_from_the_fermi_level": {"−1.5 to 0 eV": 0.8, "−0.3 to 0 eV": 0.51, "0 to 0.3 eV": 0.52, "0 to 1.5 eV": 0.69}, "shares_at_the_fermi_level_percent": {"Fe 3d": 68, "Ir 5d": 14, "Ga 4p": 7, "Ga 4s": 1, "the rest": 10}, "states_at_the_fermi_level_per_eV_per_atom_of_its_element": {"Fe 3d": 0.47, "Ir 5d": 0.39, "Ga 4s": 0.037, "Ga 4p": 0.18}}, "structure": {"cell": {"a": 3.013, "c": 8.319}, "sites": [["Fe", "2g", 0, 0, 0.3374], ["Fe", "2h", 0.5, 0.5, 0.1787], ["Ir", "1a", 0, 0, 0], ["Ga", "1d", 0.5, 0.5, 0.5]], "relaxed_in": "r²SCAN", "starting_structure": "a calculated one from the Alexandria database"}, "ground_state": {"method": "r²SCAN", "program": "our DFT code", "energy_above_hull_meV_per_atom": 79, "magnetic_order": "ferromagnetic"}, "notes_on_the_results": {"notes": ["Within 1.5 eV of the Fermi level the density of states, per eV and atom and averaged over about 0.1 eV, is highest (1.54) at the lower end of that range. Within 1.5 eV of the Fermi level it is lowest (0.44) at +0.05 eV."]}, "run_times": {"this_property": ["Our DFT code, r²SCAN single point with density of states (6 atoms, 720 k-points, 3,872-point k-mesh for the density of states, spin-polarised): 20 s on 16 vCPUs (AMD EPYC)."]}}